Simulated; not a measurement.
{"formula": "CsY2Ag3S5", "space_group": "Cmcm", "property": "refractive index and optical absorption", "method": {"name": "r²SCAN by independent particles, moved to HSE06's gap, without excitons, local fields, phonons or spin–orbit coupling", "program": "dft", "known_error": "In our tests on 54 crystals with direct gaps over 1.2 eV, it missed the refractive index measured below the gap by 3% on average, while Abbe numbers were about a quarter too high, and absorption near the edge was often only half the measured."}, "notes": ["The onsets share the error of HSE06's gap. In our tests on 80 compounds of Cu or Ag, HSE06 missed the measured gap by 0.35 eV on average, and was usually too narrow.", "The remaining notes are on the crystal's structure and ground state.", "r²SCAN puts Cu's and Ag's filled d levels too high, so such a compound's gap is typically 0.6 to 1.1 eV too narrow, and can close."], "structure": {"cell": {"a": 4.116, "b": 14.976, "c": 16.985}, "sites": [["Cs", "4c", 0, 0.0648, 0.25], ["Ag", "4c", 0, 0.35, 0.25], ["Ag", "8f", 0, 0.4211, 0.5485], ["Y", "8f", 0, 0.1953, 0.596], ["S", "4c", 0, 0.7518, 0.25], ["S", "8f", 0, 0.1818, 0.0667], ["S", "8f", 0, 0.4265, 0.1139]], "relaxed_in": "r²SCAN", "starting_structure": "a guess, made by putting other elements into another crystal's structure, and relaxing or resizing it with learned potentials"}, "values": {"refractive_index_at_long_wavelengths": 2.45, "electronic_permittivity": 5.99, "refractive_index_at_589_nm": 2.62, "refractive_index_at_589_nm_by_polarisation": {"along a": 2.58, "along b": 2.6, "along c": 2.68}, "birefringence_at_long_wavelengths": 0.066, "birefringence_at_589_nm": 0.096, "abbe_number": null, "onset_of_direct_absorption_at_1_per_μm_eV": 2.78, "onset_above_band_gap_eV": 0.19, "onset_of_direct_absorption_at_10_per_μm_eV": 3.39, "direct_absorption_at_589_nm_per_μm": 0, "efficiency_of_an_ideal_solar_cell_0.5_μm_thick_by_direct_absorption_percent": 7.9}, "ground_state": {"method": "r²SCAN", "program": "dft", "energy_above_hull_meV_per_atom": 0, "magnetic_order": "none"}, "notes_on_the_results": {"notes": ["Every transition is moved up by 0.58 eV, which makes the least direct gap 2.59 eV, as in HSE06. That is also its band gap.", "The transition across r²SCAN's least direct gap, at Γ, is allowed: its Kane energy 2|p|²/m is 1.19 eV, as a mean over polarisations (3.6 along a, 0.00 along b and 0.00 along c).", "Some polarisation reaches 1 per μm at 2.63 eV, and at 2.97 eV all of them do, a spread of 0.33 eV. By axis, it is first reached at 2.63 eV along a, 2.78 eV along b and 2.97 eV along c.", "Up to 10 eV, the mean ε₂, smoothed by 0.1 eV, has peaks of 7.9 at 5.0 eV and 6.2 at 7.9 eV.", "The mean index rises by 0.1761 from 656 to 486 nm, for an Abbe number of 9.2, which doesn't count, since the crystal absorbs at or near those wavelengths.", "Sunlight (AM1.5G) offers 5.1 mA/cm² above the band gap of 2.59 eV, of which a film 500 nm thick on a mirror, with no reflection at its front, absorbs 3.7. With only the radiative loss of a perfect absorber with that gap, a film's efficiency would be 7.9%."]}, "run_times": {"this_property": ["HSE06 single point with band energies (22 atoms, 20 k-points, bands at 2 k-points): 62 s on 16 vCPUs (Intel Xeon).", "r²SCAN single point with independent-particle optics (22 atoms, 48 k-points, 24-point k-mesh for the optics, 235 bands, k·p interpolation between the k-points): 4.4 min on 4 vCPUs (Intel Xeon).", "r²SCAN single point with independent-particle optics (22 atoms, 48 k-points, 1 k-point for the optics, 58 empty bands): 79 s on 4 vCPUs (Intel Xeon).", "Together these used 40 vCPU-minutes."]}}